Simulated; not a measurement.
{"formula": "NiInF6", "space_group": "P-1", "property": "band gap", "method": {"name": "HSE06, without phonons or spin–orbit coupling", "program": "dft", "known_error": "In our tests on 44 magnetic insulators of 3d metals, HSE06 missed the measured gap, mostly an edge of absorption, by 0.7 eV on average, and was usually too wide."}, "notes": ["The least direct gap is taken within one spin.", "HSE06's band edges were sought on its k-mesh, at points where the ground state's bands lie at or near their edges, and where its own levels pointed to a narrower gap. So a place that symmetry doesn't fix is usually taken from those bands, and is only rough.", "Excitations within a partly filled d shell can absorb light far below this gap.", "HSE06 with spin–orbit coupling isn't set up here for magnets.", "Spin–orbit coupling, which is left out, may change this gap.", "Coordinates of k are in the reciprocal axes of the conventional cell.", "The remaining notes are on the crystal's structure and ground state.", "r²SCAN+U can choose the wrong magnetic order, or give one to a crystal that really has none.", "With a U, an order of the d orbitals can distort a crystal far more than it really does."], "caution": "The crystal's structure or ground state is in some doubt; see the notes after the results.", "structure": {"cell": {"a": 4.911, "b": 4.969, "c": 5.35, "alpha": 64.76, "beta": 62.79, "gamma": 62.14}, "sites": [["Ni", "1a", 0, 0, 0], ["In", "1h", 0.5, 0.5, 0.5], ["F", "2i", 0.0807, 0.7732, 0.7678], ["F", "2i", 0.2385, 0.6139, 0.2445], ["F", "2i", 0.372, 0.0893, 0.765]], "relaxed_in": "r²SCAN+U (U = 2.4 eV on Ni)", "starting_structure": "a calculated one, made by putting other elements into a structure from the Materials Project or the Crystallography Open Database and relaxing it with the learned potential PET-OMat"}, "values": {"band_gap_eV": 2.87, "gap_type": "indirect", "valence_top_at": "Γ", "conduction_bottom_at": "near k = (0.2, 0.45, −0.25)", "least_direct_gap_eV": 3.08, "least_direct_gap_at": "zone-boundary point k = (0, 0.5, 0.5)", "band_gap_with_spin_orbit_eV": null, "sizes_of_the_largest_moments_within_atomic_spheres_μB": {"Ni": 0.86}}, "ground_state": {"method": "r²SCAN+U", "program": "dft", "energy_above_hull_meV_per_atom": 23, "band_gap_eV": 1.04, "magnetic_order": "ferromagnetic", "kind_of_order_is_decided_in_this_method": false}, "notes_on_the_results": {"notes": ["Both edges belong to the majority spin.", "The remaining notes are on the crystal's structure and ground state.", "The crystal's relaxation began in space group R-3 with 8 atoms in the primitive cell, and didn't keep that symmetry.", "The magnetic order is undecided, since the lowest states are too close to rank with confidence.", "The gap depends on the order: in r²SCAN+U and on the same k-points, another state, with opposed spins and no net moment, has a gap that is 0.15 eV wider."]}, "run_times": {"this_property": ["HSE06 single point with band energies (8 atoms, 80 k-points, bands at 6 k-points, spin-polarised): 39 s on 16 vCPUs (AMD EPYC)."]}}